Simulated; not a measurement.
{"formula": "Sr2HfZrO6", "space_group": "Fm-3m", "property": "Raman spectrum", "method": {"name": "harmonic modes at Γ, from force constants, Born charges and Raman tensors by perturbation theory in r²SCAN, with Placzek's formula for a powder's areas at 532 nm and 300 K, off resonance", "program": "The DFT code, with our own scripts for the modes, their symmetries and their areas", "known_error": "In our tests on 40 insulators, half of 110 measured Raman lines were met within 1.4%, and nine in ten within 7%; none of those crystals had an imaginary mode at Γ."}, "notes": ["Strongest means of largest area. Widths aren't calculated, and a narrow line may stand taller.", "Only a few kinds of bond are examined in naming a mode's motion, so it may also stretch others.", "The values leave out spin–orbit coupling.", "The remaining notes are on the crystal's structure and ground state.", "The gap in r²SCAN is typically 20 to 30% too narrow, by our tests."], "caution": "Some of these results are doubtful; see the notes after them.", "structure": {"cell": {"a": 8.265}, "sites": [["Sr", "8c", 0.25, 0.25, 0.25], ["Hf", "4a", 0, 0, 0], ["Zr", "4b", 0.5, 0.5, 0.5], ["O", "24e", 0.2491, 0, 0]], "relaxed_in": "r²SCAN", "starting_structure": "a calculated one from the Materials Project"}, "values": {"lines_allowed_by_symmetry": 4, "strongest_line_cm-1": null, "strongest_line_percent_of_area": null, "strongest_line_efficiency_1e-9_per_cm_per_sr": null, "total_efficiency_1e-9_per_cm_per_sr": null, "lines": [{"frequency_cm-1": 74, "symmetry": "T2g", "area_percent_of_strongest": null, "kinetic_energy_and_motion": "Sr 97%"}, {"frequency_cm-1": 376, "symmetry": "T2g", "area_percent_of_strongest": null, "kinetic_energy_and_motion": "O 97%"}, {"frequency_cm-1": 623, "symmetry": "Eg", "area_percent_of_strongest": null, "kinetic_energy_and_motion": "O 100%; stretches Hf–O and Zr–O"}, {"frequency_cm-1": 867, "symmetry": "A1g", "area_percent_of_strongest": null, "kinetic_energy_and_motion": "O 100%; stretches Hf–O and Zr–O"}], "optical_modes_by_where_symmetry_allows_them": {"Raman": "A1g + Eg + 2T2g", "infrared": "4T1u", "neither Raman nor infrared": "T1g + T2u"}, "mean_electronic_permittivity": 4.14}, "ground_state": {"method": "r²SCAN", "program": "dft", "energy_above_hull_meV_per_atom": 45, "magnetic_order": "none"}, "notes_on_the_results": {"notes": ["By the unsettled areas, the line of largest area, at 867 cm⁻¹ and of symmetry A1g, has an efficiency of 5.90 × 10⁻⁹ per cm and steradian, and 71% of the area of all the lines. Together, they have 8.32 × 10⁻⁹ per cm and steradian.", "No strongest line or area counts as a value, since the structure is unstable as calculated.", "In the vibration at 867 cm⁻¹, with the largest move of an atom taken as 0.1 Å, the first-order changes of length include +0.10 Å for Hf–O (2.06 Å long) and −0.10 Å for Zr–O (2.07 Å long).", "An imaginary frequency means that in r²SCAN the crystal would distort along that vibration. Moving the atoms along the vibration at 174i cm⁻¹ would lower the space group to I4/m, R-3 or C2/m, or further, depending on how its components are combined.", "An imaginary mode, T1g at 174i cm⁻¹, isn't Raman-active, and so isn't among the lines.", "Its harmonic spectrum, by frozen waves, has a mode of 174i cm⁻¹ at Γ, so the crystal may distort at 0 K, and all of this is for the undistorted structure.", "The remaining notes are on the crystal's structure and ground state.", "Another structure of this formula, one from our own calculations in space group P2_1/c, lies 45 meV per atom below the crystal."]}, "run_times": {"this_property": ["r²SCAN DFPT Γ-point phonons, permittivity and Born charges with their ground state (10 atoms, 4×4×4 k-mesh, further k-points of its own for the field's response): 67 s on 4 vCPUs (Intel Xeon).", "r²SCAN DFPT Raman tensors and χ⁽²⁾ with their ground state (10 atoms, 3×3×3 k-mesh, 4×4×4 k-mesh for the density and further k-points of its own for the field's response): 42 s on 16 vCPUs (Intel Xeon).", "Together these used 16 vCPU-minutes."]}}